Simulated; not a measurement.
{"formula": "Mg30CdZnO32", "space_group": "P4/mmm", "property": "vacancy", "of": {"defect": "Cd vacancy", "charge": 0}, "method": {"name": "r²SCAN supercell, relaxed in a fixed cell", "program": "dft", "known_error": "In 25 pure metals the vacancy's energy was 0.3 eV from the measured one on average and up to 1.1 eV off, and five vacancies other than O's in compounds with a gap were 0.2 to 1.1 eV too low; no alloy or metallic compound was checked, and of magnetic compounds only two oxides, whose O vacancies were 0.3 and 0.9 eV too high."}, "notes": ["It is in a supercell of 128 atoms that repeats every 12.0 Å.", "In the compound the chemical potential of Cd is at most its element's, and wherever it is lower, the vacancy costs less by as much.", "Only the neutral defect was calculated, though in a crystal with a gap a charged one may cost less.", "The remaining notes are on the crystal's structure and ground state.", "The gap in r²SCAN is typically 20 to 30% too narrow, by our tests."], "caution": "Some of these results are doubtful; see the notes after them.", "values": {"formation_energy_with_its_atom_put_in_its_element_eV": 3.16, "the_same_with_no_atom_moved_eV": 4.6, "element_as": "hcp Cd (space group P6_3/mmc)", "change_of_net_moment_muB": null}, "structure": {"cell": {"a": 8.461, "c": 8.45}, "sites": [["Mg", "1a", 0, 0, 0], ["Mg", "1b", 0, 0, 0.5], ["Mg", "2e", 0, 0.5, 0.5], ["Mg", "2f", 0, 0.5, 0], ["Mg", "4j", 0.2477, 0.2477, 0], ["Mg", "4k", 0.2499, 0.2499, 0.5], ["Mg", "8s", 0.2498, 0, 0.2503], ["Mg", "8t", 0.2473, 0.5, 0.2526], ["Cd", "1c", 0.5, 0.5, 0], ["Zn", "1d", 0.5, 0.5, 0.5], ["O", "2g", 0, 0, 0.2503], ["O", "2h", 0.5, 0.5, 0.2629], ["O", "4i", 0, 0.5, 0.2514], ["O", "4l", 0.2481, 0, 0], ["O", "4m", 0.2491, 0, 0.5], ["O", "4n", 0.2368, 0.5, 0], ["O", "4o", 0.2441, 0.5, 0.5], ["O", "8r", 0.2505, 0.2505, 0.2498]], "relaxed_in": "r²SCAN", "starting_structure": "a calculated one from the Materials Project"}, "ground_state": {"method": "r²SCAN", "program": "dft", "energy_above_hull_meV_per_atom": 17, "magnetic_order": "none"}, "notes_on_the_results": {"notes": ["Relaxing moves the nearest atoms: 6 O by 0.02 Å outwards on average.", "It has no moment. A state with 2.0 μB lies 0.14 eV lower in this cell. It was set aside, since it lies higher once each has its estimated correction for band filling. That estimate is rough for such a vacancy, so its moment is unsure. The crystal's gap in r²SCAN is 4.31 eV, and the vacancy leaves 2.0 holes in the valence band or near it. Electrons or holes crowd the band of so small a cell, and an estimate of that, 1.06 eV, has been taken off the energy. Even so, the vacancy's energy can lie 0.5 eV from a lone one's.", "Many real oxides, nitrides and halides trap a hole on one or two anions beside a cation's vacancy, and a functional without exact exchange tends to spread it. So such a vacancy's empty levels may lie much deeper in the gap, and nothing here shows that it is a shallow acceptor.", "A learned potential (PET-OMat) gave DFT its first guess, and found no other low minimum by pushing the atoms around this vacancy. Two further starting structures for DFT had a new bond between two of the vacancy's anions. Those gave no clearly lower form. Also relaxed: the same site from a starting structure with bonded anions, 3.12 eV higher (its largest move is O's 0.91 Å and its shortest new contact is O–O at 1.57 Å); the same site from a starting structure with bonded anions, 3.32 eV higher (its largest move is O's 0.81 Å and its shortest new contact is O–O at 1.57 Å)."]}, "run_times": {"this_property": ["The learned potential PET-OMat, relaxations of a supercell with a vacancy (127 atoms, 1 defect position): 51 s on 16 vCPUs (AMD EPYC).", "r²SCAN relaxation in a fixed cell, 5 runs (2×2×2 k-mesh): from 22 s (128 atoms, 5 steps) to 72 s (127 atoms, 8 steps) on 16 vCPUs, summing to 4.2 min.", "r²SCAN single point, 9 runs: from 12 s (64 atoms, 32 k-points) to 91 s (127 atoms, 2×2×2 k-mesh, spin-polarised) on 16 vCPUs (Intel Xeon), summing to 7.2 min.", "r²SCAN single point (64 atoms, 16 k-points): 34 s on 4 vCPUs (Intel Xeon).", "Together these used 3.3 vCPU-hours.", "Its runs, timed or not, include those on the perfect crystal, but not any shared ones behind its element's energy."]}}